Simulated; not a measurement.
{"formula": "Pt5Se4", "space_group": "P2_1/c", "property": "relaxed structure and ground state", "method": {"name": "r²SCAN+D4", "program": "dft", "in_general": "The crystal is relaxed with density functional theory in a plane-wave PAW code, using r²SCAN+D4, with spin. That is r²SCAN, a meta-GGA functional, with the D4 correction for dispersion forces. DFT starts from a learned potential's guess (PET-MAD or PET-OMat) where that lies near the starting structure, and from the starting structure too where the guess goes far. A few collinear magnetic orders are tried wherever a moment survives, and the relaxation keeps the starting symmetry unless such an order lowers it. All this is at 0 K, for perfectly ordered crystals, without zero-point energy, spin–orbit coupling or a Hubbard U. D4 adds an attraction between pairs of atoms, whose strength goes by their elements, their numbers of neighbours and their estimated charges, and a term for triples. For many elements the pairs' strength can change abruptly with the number of neighbours, which put steps of up to 40 meV per atom in the energies of their measured crystals as we scaled the cells. Such steps turned up with Be, Na, Mg, K, Ca, Cr, Mn, Fe, Co, Ni, Rb, Sr, Tc, Ru, Pd, In, Sn, Cs, Ba, Eu, Re, Os, Tl and Pb, though seldom with some of them. Smaller ones, of up to about 7 meV per atom, also turned up with some of the other elements, most often Mo and W."}, "values": {"volume_Å3_per_atom": 18.59, "density_g_per_cm3": 12.82, "formation_energy_eV_per_atom": -0.375, "band_gap_eV": 0.0, "magnetic_order": "none"}, "structure": {"cell": {"a": 6.605, "b": 4.63, "c": 11.168, "beta": 101.57}, "sites": [["Pt", "2a", 0, 0, 0], ["Pt", "4e", 0.223, 0.1618, 0.6734], ["Pt", "4e", 0.3315, 0.6682, 0.0023], ["Se", "4e", 0.0889, 0.1352, 0.3618], ["Se", "4e", 0.4859, 0.5397, 0.3557]], "relaxed_in": "r²SCAN+D4", "starting_structure": "a measured one from the Crystallography Open Database", "before_relaxation": {"space_group": "P2_1/c", "cell": {"a": 6.577, "b": 4.61, "c": 11.122, "beta": 101.59}, "sites": [["Pt", "2a", 0, 0, 0], ["Pt", "4e", 0.223, 0.163, 0.674], ["Pt", "4e", 0.331, 0.67, 0.003], ["Se", "4e", 0.089, 0.132, 0.364], ["Se", "4e", 0.491, 0.532, 0.359]]}}, "measured": ["Measured at an unlisted temperature: a = 6.577 Å, b = 4.610 Å, c = 11.122 Å and β = 101.59° (Matković and Schubert, Journal of the Less Common Metals, 1977; COD 9012387). The relaxed volume is 1.3% larger. In the measured cell, the relaxed fractional coordinates put every atom within 0.06 Å of its measured place."], "notes_on_the_results": {"notes": ["Relaxed Pt₅Se₄: space group P2_1/c, 18 atoms in the primitive cell, 18.59 Å³ per atom, 12.82 g/cm³", "Neighbours: Pt1 has 2 Se at 2.44 Å and 4 Pt (2 at 2.67 and 2 at 2.69 Å). Pt2 has 4 Se (2 at 2.44, 1 at 2.57 and 1 at 2.62 Å) and 2 Pt at 2.65 and 2.69 Å [PtSe₄, with angles of 77 to 163°; 1 more Se at 3.42 Å]. Pt3 has 3 Se (1 at 2.45, 1 at 2.48 and 1 at 2.49 Å) and 3 Pt (1 at 2.65, 1 at 2.67 and 1 at 2.73 Å). Se1 has 4 Pt (2 at 2.44, 1 at 2.45 and 1 at 2.62 Å). Se2 has 4 Pt at 2.44 to 2.57 Å.", "Formation energy: −0.375 eV per atom, from fcc Pt (space group Fm-3m) and trigonal Se (space group P3_121).", "Magnetism: no moments. No lower state came from starting with parallel spins.", "Band gap (r²SCAN+D4): none, so it is a metal. The density of states at the Fermi level, averaged over about 0.1 eV, is 0.31 per eV per atom."]}, "run_times": {"this_calculation": ["r²SCAN+D4 single point (18 atoms, 32 k-points, spin-polarised): 24 s on 4 vCPUs (AMD EPYC).", "r²SCAN+D4 single point, 4 runs (18 atoms): from 8 s (108 k-points, light settings) to 55 s (288 k-points) on 16 vCPUs, summing to 87 s.", "r²SCAN+D4 relaxation (18 atoms, 120 k-points, 5 steps): 44 s on 16 vCPUs (Intel Xeon).", "r²SCAN+D4 single point with band energies (18 atoms, 144 k-points, bands at 213 k-points): 20 s on 16 vCPUs (AMD EPYC).", "Together these used 42 vCPU-minutes."]}}